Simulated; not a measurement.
{"step": "CH3C(C)C(CH)CH3* → CH3C(C)CCH3* + CH*", "face": "CsCl-type RuSi(110)", "about": "Part of a network of reactions for the thermal atomic layer deposition of RuSi on itself. The slab was cut from the crystal at rev-vdW-DF2's lattice (a = 2.931 Å), and is 6.3 Å thick, with its lowest 50% of atoms held and Ru and Si outermost. In rev-vdW-DF2 it had the lowest surface energy of 8 endings of 5 low-index faces that aren't polar, each in its smallest cell, at chemical potentials midway between those of the film's equilibria with its two neighbouring solids. In rev-vdW-DF2's tests of this slab with Cl, CO and an adatom, a finer k-mesh than the energies' moved an energy of adsorption by up to 0.03 eV (1.5%), a wider cell (where the site was the same) by 0.02 eV (1.1%), and more held layers by 0.04 eV (2.2%), where the percentages are of those energies' mean size. The film is taken to be this form of the crystal, though it may grow in another, or be amorphous.", "method": "Plane-wave PAW DFT in our DFT code. rev-vdW-DF2 made the structures and vibrations, from starts that learned potentials proposed, and r²SCAN+rVV10, optB88-vdW and RPBE are single points on those structures. optB88-vdW is close kin to rev-vdW-DF2, so their agreement shows little, and RPBE has no dispersion, so it binds large fragments too weakly. A star marks what is adsorbed. Each fragment is alone in its cell on a clean face, where a film that grows is crowded and rough. Energies are electronic, with no zero-point energy unless they say so. The slab is Ru32Si32, with its lowest 32 atoms held, in a cell of 0.97 nm² by 25 Å, with a dipole correction. Its k-mesh is 2×2 shifted for structures and 3×3 for energies, which are extrapolated from a Gaussian smearing of 0.2 eV. Each energy had a search for lower electronic states. rev-vdW-DF2's also tested for a magnet, and the other methods have spin only where it found one. Wavenumbers are with the slab held still, so by the reduced mass the stretch of a bond to one of its atoms is too low, by up to about half where that atom is much the lighter. Reactants and products are each at their lowest found, and apart, from runs that aren't among those timed here. Atoms count as bonded within 1.22 times the sum of their covalent radii plus 0.1 Å, and hollows of different stacking aren't told apart.", "search": "The learned potential PET-MAD began 18 scans and 40 guesses with the bonds half made, and refined the lowest, which it also tried at 24 other places. Another learned potential climbed from 32 copies of the lowest tops. DFT tried 4 of the lowest paths, and a lower one may exist. Moves between sites and conformers are taken to be faster than the step. One calculator jumped between all these structures, which is the likely cause of any warning on its trajectory's energy.", "known_errors": ["Against 15 barriers of small molecules on Ru, Rh, Ir and NiAl, derived from measurements (three are those of functionals that match molecular beams, one of them RPBE), the mean absolute error was 0.41 eV (46% of the mean size) in rev-vdW-DF2, 0.50 (55%) in r²SCAN+rVV10, 0.35 (39%) in optB88-vdW and 0.16 (18%) in RPBE. On average rev-vdW-DF2 put the 7 from the gas 0.56 eV (77%) too low, the 5 splittings on the surface 0.29 eV (31%) too low and the 3 recombinations 0.28 eV (22%) too high. In rev-vdW-DF2, 29 differences between them of over 0.2 eV (0.87 on average) were 58% off, and 86% had the right sign. So rev-vdW-DF2 missed our pass mark (0.2 eV and 25%, with differences under 50% off and 85% right in sign). RPBE met it. Trends between faces are barely tested. No measured case had a halogen, a precursor or a large ligand, or was on Mo or a silicide.", "A random 162 steps were searched again on PET-MAD alone, about three times as hard and from another seed. In rev-vdW-DF2 its top was over 0.1 eV lower (about 14% of a typical barrier) in 24, and that much higher in 11. Only 10 of the lower ones were converged saddles that lead to the products, and those were at most 0.5 eV lower.", "As a test of the program alone, VASP made r²SCAN+rVV10 single points on the same structures for 1099 steps of smaller fragments without spin. Its barriers differed from our DFT code's by a mean 0.004 eV (0.6% of their mean size), and by at most 0.03."], "outcome": "The top is a saddle that was converged on DFT's forces, with a negative curvature along its mode. DFT relaxations from its two sides gave the structures before and after it. Those could stop at 0.05 eV/Å, so either may be a shelf and no true minimum.", "top_above_the_reactants_eV": {"rev-vdW-DF2": 1.33, "r²SCAN+rVV10": 1.52, "optB88-vdW": 1.3, "RPBE": 1.24, "range": "0.28 eV, 21% of their mean size (0.22 eV without RPBE)"}, "reaction_energy_eV": {"rev-vdW-DF2": 0.35, "r²SCAN+rVV10": 0.48, "optB88-vdW": 0.22, "RPBE": 0.31, "range": "0.26 eV, 76% of their mean size (0.26 eV without RPBE)", "signs": "agree"}, "rates": {"about": "By transition-state theory, at kT/h over the highest in free energy of the top and the two sides, with no tunnelling, diffusion or count of equivalent paths. Where two fragments meet, a constant is per site, and is to be multiplied by both coverages. The adsorbate's atoms vibrate harmonically on a rigid slab, with imaginary modes and those under 50 cm⁻¹ raised to that, which understates the entropy of what is loosely bound.", "°C": [200, 300, 400], "forward": {"rev-vdW-DF2_zero_point_change_to_the_top_eV": -0.08, "rev-vdW-DF2_prefactor_over_the_top_at_300_°C_per_s": "2.6e+13", "log10_rate_constant_per_s": {"rev-vdW-DF2": [0.0, 2.4, 4.1], "r²SCAN+rVV10": [-2.0, 0.8, 2.7], "optB88-vdW": [0.3, 2.7, 4.3], "RPBE": [1.0, 3.2, 4.8], "range": [3.0, 2.4, 2.1], "range_without_RPBE": [2.3, 1.9, 1.6]}}, "backward": {"rev-vdW-DF2_zero_point_change_to_the_top_eV": -0.04, "rev-vdW-DF2_prefactor_over_the_top_at_300_°C_per_s": "2.4e+13", "log10_rate_constant_per_s": {"rev-vdW-DF2": [3.2, 5.1, 6.3], "r²SCAN+rVV10": [2.6, 4.5, 5.9], "optB88-vdW": [2.1, 4.1, 5.6], "RPBE": [3.8, 5.5, 6.7], "range": [1.7, 1.4, 1.1], "range_without_RPBE": [1.1, 1.0, 0.7]}}}, "in_rev-vdW-DF2": {"apart": {"CH3C(C)C(CH)CH3*": "C to 2 Ru and 1 Si (×2); C to 1 Ru (×2)", "CH*": "C to 2 Ru and 1 Si", "CH3C(C)CCH3*": "C to 2 Ru and 1 Si; C to 1 Ru; C to 1 Ru and 1 Si"}, "along_the_path": {"before": {"eV_against_the_top_on_the_structures_mesh": -1.34, "parting_C7–C8_Å": 1.45, "bonded": "C to 2 Ru and 1 Si (×2); C to 1 Ru (×2)"}, "top": {"eV_against_the_top_on_the_structures_mesh": 0.0, "parting_C7–C8_Å": 2.07, "bonded": "C to 2 Ru and 1 Si (×2); C to 1 Ru"}, "after": {"eV_against_the_top_on_the_structures_mesh": -0.21, "parting_C7–C8_Å": 2.64, "bonded": "C to 2 Ru and 1 Si (×2); C to 1 Ru"}}, "at_the_top": {"bonds_to_the_slab_Å": {"C1–Si(s)": [1.82], "C1–Ru(s)": [2.06, 2.17], "C7–Ru(s)": [2.13], "C8–Si(s)": [1.83], "C8–Ru(s)": [2.11, 2.16]}, "own_bonds_Å": {"C1–C2": 1.43, "C2–C3": 1.5, "C2–C7": 1.38, "C7–C10": 1.49}, "bader_charge_e": -2.0, "bader_charges_e": {"C1": -1.04, "C2": 0.04, "C3": 0.03, "C7": -0.15, "C8": -1.07, "C10": 0.03}, "work_function_eV": {"clean": 5.14, "with_it": 4.33}, "d_band_centre_of_the_bonded_atoms_when_clean_eV": -1.33, "largest_move_of_a_slab_atom_Å": 0.3, "wavenumbers_cm-1": "310i 76 95 128 162 200 236 274 338 355 443 480 489 565 606 633 656 812 924 974 984 1000 1038 1075 1301 1343 1351 1408 1416 1419 1425 1497 2903 2930 2954 2977 2979 3023 3033", "structure_Å": "C1 0.00 0.00 1.06; C2 0.57 0.08 2.37; C3 -0.03 -0.50 3.61; H4 -0.04 -1.61 3.57; H5 0.52 -0.20 4.51; H6 -1.08 -0.18 3.72; C7 1.81 0.65 2.18; C8 1.75 2.44 1.14; H9 2.03 2.84 2.12; C10 2.93 0.74 3.15; H11 2.58 0.89 4.18; H12 3.64 1.55 2.90; H13 3.52 -0.20 3.12; Si(s) -1.14 0.92 -0.01; Ru(s) 1.81 0.64 0.04; Ru(s) 0.02 -1.70 -0.11; Si(s) 0.51 3.25 0.06; Ru(s) 3.40 3.08 -0.12"}}, "run_times": ["a search for a fragment's poses with the learned potential PET-MAD (77 atoms): 487 s on 16 vCPUs (AMD EPYC).", "a search for a step's saddles with the learned potential PET-MAD (77 atoms): 428 s on 16 vCPUs (AMD EPYC).", "rev-vdW-DF2 search for a saddle and its ends in our DFT code, with the learned potential PET-MAD choosing the steps, 2 runs (77 atoms): 253 to 477 s each on 16 vCPUs (AMD EPYC).", "rev-vdW-DF2 relaxation of a slab in our DFT code (64 atoms): 22 s on 16 vCPUs (AMD EPYC).", "rev-vdW-DF2 single point on a slab in our DFT code, with a search for lower electronic states, 3 runs (64 to 77 atoms): 13 to 164 s each on 16 vCPUs (AMD EPYC).", "r²SCAN+rVV10 single point on a slab in our DFT code, with a search for lower electronic states, 2 runs (64 to 77 atoms): 79 to 87 s each on 16 vCPUs (AMD EPYC).", "optB88-vdW single point on a slab in our DFT code, with a search for lower electronic states, 2 runs (64 to 77 atoms): 22 to 305 s each on 16 vCPUs (AMD EPYC, Intel Xeon).", "RPBE single point on a slab in our DFT code, with a search for lower electronic states, 2 runs (64 to 77 atoms): 19 to 39 s each on 16 vCPUs (AMD EPYC, Intel Xeon).", "searches for saddles and their ends with a learned potential, and not DFT (77 atoms): 28 s on one shared H100.", "rev-vdW-DF2 force constants of an adsorbate by finite differences in our DFT code, 3 runs (77 atoms): 309 to 569 s each on 16 vCPUs (AMD EPYC, Intel Xeon)."]}